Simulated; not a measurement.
{"formula": "Pd5PbSb", "space_group": "P4/mmm", "property": "Mössbauer parameters", "of": {"nucleus": "121Sb"}, "method": {"name": "r²SCAN", "program": "dft", "known_error": "In our tests its isomer shifts missed 16 measured ones by 0.5 mm/s on average, and its quadrupole couplings missed 83 measured ones of various elements, three of them Sb's, by 10% in the median."}, "notes": ["The parameters are for atoms at rest. Velocities are for the γ ray of 37.13 keV. The coupling is eQVzz, for the ground level's tabulated quadrupole moment Q of −543 mb (Stone, IAEA, INDC(NDS)-0833, 2021).", "The isomer shift is against InSb, from the density at the nucleus by a straight line that is fitted to the measured shifts of 16 sites. In our tests that line put InSb itself at +0.47 mm/s, and not at zero. How well it ranks similar crystals hasn't been tested.", "Spin–orbit coupling is left out, which can move the gradients at and beside Pb and Sb. In our tests it moved some heavy elements' by next to nothing, and Bi's in Bi₂Se₃ by over half."], "structure": {"cell": {"a": 4.084, "c": 7.495}, "sites": [["Pd", "1a", 0, 0, 0], ["Pd", "4i", 0, 0.5, 0.2752], ["Pb", "1c", 0.5, 0.5, 0], ["Sb", "1b", 0, 0, 0.5]], "relaxed_in": "r²SCAN", "starting_structure": "a calculated one from the Alexandria database"}, "values": {"sites": {"Sb": {"isomer_shift_mm_per_s": 1.94, "quadrupole_coupling_mm_per_s": 0.97, "Vzz_1e21_V_per_m2": -2.22, "asymmetry": 0, "Vzz_axis": "along c"}}}, "ground_state": {"method": "r²SCAN", "program": "dft", "energy_above_hull_meV_per_atom": 22, "magnetic_order": "none"}, "notes_on_the_results": {"notes": ["By Löwdin's projections, Sb's valence shell holds 1.52 s and 3.36 p electrons, of which the p orbital along the axis of Vzz holds 1.14 electrons, and the two across it 1.11 each on average. These counts move charge from anions to cations, so they compare only between sites with like neighbours, and to about 0.03 electron. In our tests an imbalance of under 0.2 electron followed the gradient poorly. In a few test crystals an s electron was worth about −19 mm/s of shift, and a p electron +1."]}, "run_times": {"this_property": ["r²SCAN single point with electric field gradients (7 atoms, 3,150 k-points): 20 s on 16 vCPUs (Intel Xeon).", "r²SCAN single point with electric field gradients (7 atoms, 1,452 k-points): 35 s on 4 vCPUs (Intel Xeon).", "r²SCAN single point (7 atoms, 720 k-points): 21 s on 4 vCPUs (Intel Xeon).", "Together these used 9.1 vCPU-minutes."]}}